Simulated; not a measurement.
{"formula": "Bi12TiO20", "space_group": "I23", "property": "point defect", "of": {"defect": "Pb on Bi's site"}, "method": {"name": "DD-RSH-CAM supercell at one k-point, with the atoms held where r²SCAN left them after a search in PBEsol, and corrected for its size", "program": "VASP 6.6.1, with our DFT code for the band gap and the permittivities, and pydefect 0.10.1 for the correction", "known_error": "Four deep acceptors' levels were 0.4 to 1.2 eV deeper than measured."}, "notes": ["Charges from +1 to −1 were calculated, in a supercell of 66 atoms whose images lie 10.2 Å apart. There, at one mean-value k-point, away from Γ, VASP relaxed nine defect structures with PBEsol, and then, with r²SCAN, the best at each charge that the defect held. A relaxation stops, often at its first step in the second functional, once it is predicted to gain under 4 meV more in the first or 8 meV in the second, and that gain is counted. One that runs out of steps may have up to 50 meV left. The size correction (after Kumagai and Oba) uses a static permittivity of 42.", "Spin–orbit coupling is left out, and could move a level in the 6p shell of Pb by half an eV or more, though hardly one in its 6s shell.", "Only the nearest neighbours are listed, so longer bonds may be left out.", "The remaining notes are on the crystal's structure and ground state.", "With spin–orbit coupling a gap in r²SCAN is usually too narrow, so it needn't be nearer the real one than the gap without."], "caution": "Some of these results are doubtful; see the notes after them.", "values": {"host_band_gap_eV": 4.17, "stable_charges": [1, -1], "transition_levels": [{"charges": "+1/-1", "above_valence_band_eV": 1.49, "below_conduction_band_eV": 2.68}]}, "structure": {"cell": {"a": 10.216}, "sites": [["Bi", "24f", 0.0159, 0.1769, 0.3189], ["Ti", "2a", 0, 0, 0], ["O", "8c", 0.1932, 0.1932, 0.1932], ["O", "8c", 0.3967, 0.3967, 0.3967], ["O", "24f", 0.0125, 0.3667, 0.7479]], "relaxed_in": "r²SCAN", "starting_structure": "a calculated one from the Materials Project"}, "ground_state": {"method": "r²SCAN", "program": "our DFT code", "energy_above_hull_meV_per_atom": 0, "magnetic_order": "none"}, "notes_on_the_results": {"notes": ["VASP then ran DD-RSH-CAM on four of the defect's structures and on the perfect cell, with the atoms held. Those are the states that were stable in r²SCAN or might become so, and the hybrid hasn't tested any other charge. The valence-band top is the perfect cell's highest level, moved by r²SCAN's step from its k-point to the true top, and the gap of 4.2 eV is DD-RSH-CAM's by our DFT code. These values leave out spin–orbit coupling, which narrows the ground state's gap by 0.29 eV. DD-RSH-CAM's share of exact exchange falls from 100% at short range to 18% at long range, which is the inverse of the crystal's electronic permittivity, and is half way between at 0.4 Å. Where a band edge is made of d levels whose shell isn't full, DD-RSH-CAM's gap can be far too wide: by 1 to 3 eV in the monoxides from MnO to NiO (Liu et al., 2020, J. Phys.: Condens. Matter 32, 015502). In our tests it is 0.7 eV too wide in TiO₂, whose shell is empty, and in LiCoO₂, whose cobalt has no moment, it is 6.5 eV where HSE06 gives 4.2.", "As the Fermi level rises through the gap, the defect's charge goes from +1 to −1. (+1/−1) lies 1.49 eV above the valence-band top and 2.68 eV below the conduction-band bottom. It takes more than one electron at once (negative U), and there the charge 0 lies 0.29 eV higher.", "Counting from the valence-band top, the study from r²SCAN's energies, in HSE06's gap of 3.5 eV, has (+1/−1) at 0.98 eV. That puts (+1/−1) 2.54 eV below HSE06's conduction-band bottom.", "At a charge of −1, it has 3 O at 2.22 to 2.39 Å, where Bi had 3 O at 2.08 to 2.23 Å. At a charge of +1, it has 5 O at 2.08 to 2.29 Å, where Bi had 3 O at 2.08 to 2.23 Å.", "At a charge of 0, DD-RSH-CAM leaves a force of 0.8 eV/Å, net of any in the perfect cell, on an atom of a localised state that misses being stable by 0.29 eV, so that state might gain up to some tenths of an eV by relaxing.", "The remaining notes are on the crystal's structure and ground state.", "The ground state's band edges weren't searched for again with spin–orbit coupling, so its gap with that may be too wide.", "Without spin–orbit coupling, a wide gap in r²SCAN of an oxide of Bi is typically within about 10% of the measured edge of absorption."]}, "run_times": {"this_property": ["Our DFT code, r²SCAN DFPT permittivity and Born charges with their ground state (33 atoms, 3×3×3 k-mesh, further k-points of its own for the field's response): 57 s on 16 vCPUs (AMD EPYC).", "Our DFT code, RPA@r²SCAN dielectric matrix at one q-point with its ground state (33 atoms, 1 k-point, 2,224 empty bands, 100 eV screening cutoff): 82 s on 16 vCPUs (AMD EPYC).", "Our DFT code, DD-RSH-CAM single point (33 atoms, 3×3×3 k-mesh): 2.1 min on 16 vCPUs (AMD EPYC).", "Our DFT code, DD-RSH-CAM's screened stand-in single point with band energies (33 atoms, 3×3×3 k-mesh, bands at 2 k-points): 3.9 min on 16 vCPUs (AMD EPYC).", "Our DFT code, r²SCAN single point (33 atoms, 5×5×5 k-mesh): 18 s on 16 vCPUs (AMD EPYC).", "Our DFT code, HSE06 single point with band energies (33 atoms, 3×3×3 k-mesh, bands at 2 k-points): 2.4 min on 16 vCPUs (AMD EPYC).", "Our DFT code, r²SCAN single point with band energies (33 atoms, 32 k-points, bands at 4 k-points): 29 s on 4 vCPUs (AMD EPYC).", "Our DFT code, r²SCAN DFPT Γ-point phonons, permittivity and Born charges with their ground state (33 atoms, 3×3×3 k-mesh, further k-points of its own for the field's response): 3.2 min on 16 vCPUs (AMD EPYC).", "pydefect, finite-size charge corrections, 19 runs: 2 to 5 s each on 4 vCPUs (AMD EPYC), summing to 61 s.", "Its runs, timed or not, include those on the perfect crystal, and the semilocal search for the defect's structures."]}}